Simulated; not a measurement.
{"formula": "PmSmY2N4", "space_group": "P2/m", "property": "effective masses", "method": {"name": "r²SCAN without spin–orbit coupling or phonons, as the bare bands' conductivity masses, averaged over each edge's carriers at 300 K", "program": "Our DFT code and BoltzTraP2 26.3.1"}, "notes": ["A carrier's mass is the harmonic mean over directions.", "The distance to the next band is the least at one k-point, among the states within 0.1 eV of the edge.", "Real 4f levels, which are left out, can lie within the gap, and then take the place of a band edge.", "Coordinates of k are in the reciprocal axes of the conventional cell.", "The remaining notes are on the crystal's structure and ground state.", "Pm and Sm are calculated as trivalent, with their 4f electrons held in the core, so those moments and levels are left out. Their PAW files are pslibrary's, regenerated with an added f projector that was set by agreement with VASP.", "Sm's empty 4f level may really lie below the conduction band, and narrow the gap."], "caution": "Some of these results are doubtful; see the notes after them.", "values": {"electron_mass_mₑ": 0.18, "electron_masses_by_direction_mₑ": {"at 9° from [101]": 0.19, "across that direction": 0.18}, "electron_density_of_states_mass_mₑ": 0.51, "effective_density_of_conduction_states_at_300_K_per_cm3": 9.1e+18, "conduction_bottom_at": "zone-boundary point k = (0.5, 0.5, −0.5)", "distance_to_the_next_conduction_band_eV": 0.0, "hole_mass_mₑ": 0.5, "hole_masses_by_direction_mₑ": {"along b": 0.48, "at 4° from the normal to the bc plane": 0.51, "at 4° from c": 0.52}, "hole_density_of_states_mass_mₑ": 1.0, "effective_density_of_valence_states_at_300_K_per_cm3": 2.5e+19, "valence_top_at": "Γ", "distance_to_the_next_valence_band_eV": 0.0}, "structure": {"cell": {"a": 6.108, "b": 3.527, "c": 6.112, "beta": 109.46}, "sites": [["Pm", "1a", 0, 0, 0], ["Sm", "1e", 0.5, 0.5, 0], ["Y", "1f", 0, 0.5, 0.5], ["Y", "1g", 0.5, 0, 0.5], ["N", "2m", 0.2485, 0, 0.7428], ["N", "2n", 0.2536, 0.5, 0.258]], "relaxed_in": "r²SCAN", "starting_structure": "a calculated one from the Alexandria database"}, "ground_state": {"method": "r²SCAN", "program": "our DFT code", "energy_above_hull_meV_per_atom": 12, "magnetic_order_without_4f_moments": "none"}, "notes_on_the_results": {"notes": ["The conduction band comes within 0.02 eV of its bottom at Γ too.", "The gap of these bands, 0.33 eV, is well under HSE06's, 0.81, so a light band's mass is probably too light.", "The remaining notes are on the crystal's structure and ground state.", "In r²SCAN, a gap as narrow as this crystal's is often half the real one, or less."], "on_the_method": {"known_error": "These bands' gap is far from HSE06's, which our tests don't cover, and a light band's mass can then be off by a factor of two or more."}}, "run_times": {"this_property": ["Our DFT code, r²SCAN single point with band energies (8 atoms, 200 k-points, bands at 126 k-points): 18 s on 4 vCPUs (Intel Xeon).", "Our DFT code, r²SCAN single point with band energies, 4 runs (8 atoms, 200 k-points): from 4 s (bands at 284 k-points) to 9 s (bands at 320 k-points) on 16 vCPUs, summing to 28 s.", "BoltzTraP2, band interpolation and Boltzmann transport (8 atoms, 7 bands, 643 irreducible k-points): 12 s on 4 vCPUs (AMD EPYC).", "Together these used 9.5 vCPU-minutes."]}}